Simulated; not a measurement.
{"formula": "PdS", "space_group": "P4_2/mmc", "property": "plasma frequency and Fermi velocity", "method": {"name": "r²SCAN", "program": "The DFT code and BoltzTraP2 26.3.1", "known_error": "In our tests on 28 metals, its plasma frequencies missed the measured ones by 13% in the median and were mostly too high, most of all in the magnets Fe and FeSn, at 1.7 and 2.6 times the measured."}, "notes": ["BoltzTraP2 interpolated the bands from 1568 irreducible k-points. The sums over the Fermi surface are at 300 K, without spin–orbit coupling. The plasma frequency is Drude's, unscreened. All electrons are taken to have one mean free path λ, which isn't calculated. Correlations that make electrons heavier are left out."], "caution": "Some of these results are doubtful; see the notes after them.", "structure": {"cell": {"a": 3.498, "c": 6.164}, "sites": [["Pd", "2c", 0, 0.5, 0], ["S", "2e", 0, 0, 0.25]], "relaxed_in": "r²SCAN", "starting_structure": "a calculated one from the Alexandria database"}, "values": {"plasma_frequency_eV": 0.42, "rms_fermi_velocity_1e5_m_per_s": 1.48, "resistivity_times_mean_free_path_1e-16_ohm_m2": 480, "lowest_plasma_frequency_eV": 0.4, "highest_plasma_frequency_eV": 0.44, "resistivity_times_mean_free_path_along_best_axis_1e-16_ohm_m2": 418, "resistivity_times_mean_free_path_along_worst_axis_1e-16_ohm_m2": 519}, "ground_state": {"method": "r²SCAN", "program": "dft", "energy_above_hull_meV_per_atom": 8, "magnetic_order": "none"}, "notes_on_the_results": {"notes": ["The plasma frequency is 0.40 eV in the ab plane and 0.44 along c, with a root mean square of 0.42. On their own k-mesh, these sums have 0.057 states per eV and atom at the Fermi level.", "The resistivity times λ is 519 × 10⁻¹⁶ Ω m² in the ab plane and 418 along c, with a harmonic mean of 480.", "In this method it has few carriers, whose number rests on a slight overlap of the bands, so these figures are only rough.", "The remaining notes are on the crystal's structure and ground state.", "The crystal lies 8 meV per atom above another structure of this formula, a measured one (COD 9013399) in space group P4_2/m.", "The ground state's bands, in r²SCAN, touch or overlap only slightly, and that functional can close a real gap."]}, "run_times": {"this_property": ["r²SCAN single point with band energies, 6 runs (4 atoms, 576 k-points): from 9 s (bands at 105 k-points) to 14 s (bands at 320 k-points) on 4 vCPUs (AMD EPYC), summing to 76 s.", "r²SCAN single point with band energies (4 atoms, 576 k-points, bands at 1,568 k-points): 12 s on 16 vCPUs (AMD EPYC).", "BoltzTraP2, band interpolation and Boltzmann transport, 4 runs (4 atoms, 3 bands): from 2 s (105 irreducible k-points) to 15 s (1,568 irreducible k-points) on 4 vCPUs (Intel Xeon), summing to 22 s.", "Together these used 9.7 vCPU-minutes."]}}